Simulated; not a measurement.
{"material": "AlN with Ga on 8.33% of the cation sites and Y on 8.33% of the cation sites, stress-free", "series": ["AlN with 4 X on cation sites and 4 Y on cation sites, in a cell of 48 formula units, stress-free: the element X changes", "AlN with n Ga on cation sites and n Y on cation sites, in a cell of 48 formula units, stress-free: the number n changes", "AlN with 4 Ga on cation sites and 4 X on cation sites, in a cell of 48 formula units, stress-free: the element X changes"], "method": "Plane-wave PAW DFT in our DFT code, with static nuclei, in a neutral periodic cell of 48 formula units, Al40Ga4Y4N48. Structures were searched with the learned potential PET-MAD, which also proposed the steps, and relaxed on r²SCAN+rVV10's forces at the k-point (¼, ¼, ¼). Values in r²SCAN, PBEsol and LDA are each relaxed again in that functional, on its own lattice, and HSE06's are single points on the r²SCAN+rVV10 structures. Energies, gaps and charges are taken on four k-points that include Γ, after a search for lower electronic states, which also tries spin in the main method, and in the others if the gap is narrow. A gap is between the last filled and the first empty level there, a defect's included. The smooth cutoff is centred at 570 eV, or 510 eV in HSE06. The cell's size and c/a are free, and it keeps its hexagonal shape. The cations are in one fixed quasi-random arrangement. Coordinations are Hoppe's effective ones, with their weighted bond lengths. The dopants' and vacancies' sites aren't searched again in the reversed state, so it can differ in energy. Uniform reversal is a climbing elastic band on which the columns of atoms along c are held in step. The atoms are otherwise free. A barrier is its top over the starting state. That top wasn't tested for a second unstable direction, so a lower way may lie beside it. The polarisation is half the charge that a reversal moves along c, by Berry phases. Those phases, and the images' and the reversed state's energies, are at (¼, ¼, ¼). The steepest slope is the field along c at which the band's own path would run downhill throughout. Nothing is relaxed in a field, so it only estimates the intrinsic coercive field. Real films switch by nuclei and moving walls, at lower fields. The free path holds no atoms, and its barrier depends on the cell's size. It was searched with PET-MAD, on which its way between the saddles rests. The other methods have only the saddle that is highest in the main one.", "known_errors": ["The checks against measurements give mean differences, for r²SCAN+rVV10 unless another method is named. Our marks were set beforehand. A value's is in brackets, and changes between compositions or stresses have to be within 50% of their size, with 80% going the right way.", "The polarisation, against the remanent one of AlScN, AlBN, AlYN, AlGdN, GaScN and ZnMgO films: 7% off on 15 values (mark 10%); the changes are 37% off; 6 of 6 go the right way. This met our marks.", "The steepest slope of a uniform reversal's energy against its polarisation, in stress-free cells, against alloy films' coercive fields: 4.0 times as large on 9 values (mark 50%). This missed our marks. In clamped AlScN it's 6 times. Films switch by nuclei and moving walls.", "That slope's relative changes, against those of coercive fields: the changes are 39% off; 12 of 14 go the right way. This met our marks.", "Barriers have no measured values. Other dopants weren't checked, nor the effects of vacancies.", "VASP's r²SCAN+rVV10 differs by 1% on 6 barriers (of 228 meV per formula unit on average).", "In undoped crystals, on 24 barriers (of 409 meV per formula unit on average), the differences from the RPA are 3% for r²SCAN+rVV10, 4% for r²SCAN, 8% for PBEsol, 4% for LDA and 2% for HSE06.", "The free path is searched twice, the second time harder, and the lower sound one is kept. ", "Our DFT code warns that the Berry phases' mesh is coarse, but 2×2×4 k-points changed 7 polarisations by 0.2% at most.", "Another quasi-random arrangement of the dopants changed 12 uniform barriers by 4% on average, and 19 meV per formula unit at most."], "starting_state": {"r²SCAN+rVV10": {"a_A": 3.168, "c_A": 5.052, "c_over_a": 1.595, "mean_u": 0.3829, "least_and_most_buckling_of_a_column_A": [0.4, 0.66], "volume_per_cation_site_A3": 21.95, "by_element": {"Al": {"coordination": 4.0, "bond_A": 1.899, "bader_charge_e": 2.5}, "Ga": {"coordination": 4.0, "bond_A": 1.962, "bader_charge_e": 1.64}, "Y": {"coordination": 4.0, "bond_A": 2.179, "bader_charge_e": 1.95}, "N": {"coordination": 3.8, "bond_A": 1.911, "bader_charge_e": -2.38}}}, "gap_eV": {"r²SCAN+rVV10": 3.88, "HSE06": 4.69}}, "uniform_reversal": {"by the layered hexagonal structure": {"motion": "Each buckled layer flattens, and buckles the other way.", "barrier_meV_per_formula_unit": {"r²SCAN+rVV10": 246.7, "r²SCAN": 256.2, "PBEsol": 208.3, "LDA": 209.3, "HSE06": 242.9}, "polarisation_uC_per_cm2": {"r²SCAN+rVV10": 128.2, "r²SCAN": 128.0, "PBEsol": 127.2, "LDA": 129.2}, "steepest_slope_as_a_field_there_and_back_MV_per_cm": {"r²SCAN+rVV10": [31.0, 30.9], "r²SCAN": [32.2, 31.5], "PBEsol": [26.5, 26.7], "LDA": [27.5, 27.5]}, "reversed_state's_energy_meV_per_formula_unit": {"r²SCAN+rVV10": 2.6, "r²SCAN": 2.5, "PBEsol": 2.5, "LDA": 2.7}, "r²SCAN+rVV10": {"anions'_mean_travel_against_the_cations_A": 1.182, "effective_charge_of_an_anion_over_that_travel_e": -2.97, "images": {"charge_switched_uC_per_cm2": [0.0, 7.7, 18.4, 33.9, 56.5, 87.5, 133.3, 170.3, 200.3, 222.4, 237.7, 248.6, 256.4], "energy_meV_per_formula_unit": [0.0, 16.4, 60.1, 123.6, 191.9, 237.6, 246.7, 237.7, 192.5, 125.8, 63.4, 19.2, 2.6], "largest_force_left_eV_per_A": 0.04}}, "top": {"r²SCAN+rVV10": {"a_A": 3.354, "c_A": 4.271, "c_over_a": 1.273, "mean_u": 0.5043, "least_and_most_buckling_of_a_column_A": [-0.03, -0.01], "volume_per_cation_site_A3": 20.81, "by_element": {"Al": {"coordination": 4.5, "bond_A": 1.953, "bader_charge_e": 2.52}, "Ga": {"coordination": 4.7, "bond_A": 2.014, "bader_charge_e": 1.71}, "Y": {"coordination": 4.8, "bond_A": 2.196, "bader_charge_e": 1.95}, "N": {"coordination": 4.4, "bond_A": 1.968, "bader_charge_e": -2.4}}}, "gap_eV": {"r²SCAN+rVV10": 3.2, "HSE06": 3.93}}}}, "lowest_free_path_found": {"search": "PET-MAD relaxed 10 paths, towards 1 reversed state. The one that was kept, by its r²SCAN+rVV10 top, began as the route by the layered hexagonal structure, taken by single columns. It has 20 high summits in PET-MAD, of which r²SCAN+rVV10 refined 1.", "barrier_meV_per_formula_unit": {"r²SCAN+rVV10": 78.1, "r²SCAN": 74.3, "PBEsol": 76.8, "LDA": 80.1, "HSE06": 74.4}, "r²SCAN+rVV10": {"barrier_eV_per_cell": 3.75, "barrier_over_the_lowest_uniform_one": 0.32, "columns_at_the_top": {"under a fifth of the way": 7, "on their way": 1, "over four fifths of the way": 16}}, "top": {"r²SCAN+rVV10": {"a_A": 3.176, "c_A": 5.125, "c_over_a": 1.614, "mean_u": 0.5428, "least_and_most_buckling_of_a_column_A": [-0.69, 0.68], "volume_per_cation_site_A3": 22.39, "by_element": {"Al": {"coordination": 3.9, "bond_A": 1.894, "bader_charge_e": 2.5}, "Ga": {"coordination": 4.0, "bond_A": 1.958, "bader_charge_e": 1.65}, "Y": {"coordination": 4.1, "bond_A": 2.196, "bader_charge_e": 1.97}, "N": {"coordination": 3.8, "bond_A": 1.905, "bader_charge_e": -2.38}}}, "gap_eV": {"r²SCAN+rVV10": 3.63, "HSE06": 4.39}}}, "changes": {"from": "AlN, stress-free", "the barrier to uniform reversal by the layered hexagonal structure, in meV per formula unit": {"r²SCAN+rVV10": 20.5, "r²SCAN": 21.4, "PBEsol": 13.8, "LDA": 15.2, "HSE06": 19.3, "methods_agree_on_the_sign": "yes"}, "the barrier on the lowest free path found, in meV per formula unit": {"r²SCAN+rVV10": -16.9, "r²SCAN": -17.1, "PBEsol": -15.7, "LDA": -15.9, "HSE06": -17.6, "methods_agree_on_the_sign": "yes"}, "the polarisation that reverses by the layered hexagonal structure, in μC/cm²": {"r²SCAN+rVV10": -6.8, "r²SCAN": -6.7, "PBEsol": -6.6, "LDA": -6.8, "methods_agree_on_the_sign": "yes"}}, "r²SCAN+rVV10_structure_at_the_top_by_the_layered_hexagonal_structure": {"cell_A": [[10.063, 0.0, 0.0], [0.0, 11.619, 0.0], [0.0, 0.0, 8.542]], "fractional_positions": {"Al": "0.9986 0.0013 0.9672; 0.1627 0.2459 0.9677; 0.9988 0.1616 0.2184; 0.1654 0.4094 0.2115; 0.9978 0.0015 0.4720; 0.1596 0.2451 0.4714; 0.9992 0.1642 0.7205; 0.1604 0.4093 0.7281; 0.0051 0.5053 0.9592; 0.1607 0.7587 0.9599; 0.0054 0.6757 0.2192; 0.1635 0.9258 0.2167; 0.0029 0.5037 0.4813; 0.1612 0.7614 0.4788; 0.0004 0.6701 0.7205; 0.1648 0.9241 0.7225; 0.3306 0.0041 0.9685; 0.5012 0.2415 0.9678; 0.3296 0.1687 0.2168; 0.5015 0.3986 0.2124; 0.5052 0.2394 0.4702; 0.3304 0.1670 0.7217; 0.3344 0.4874 0.9663; 0.4992 0.7582 0.9561; 0.4974 0.9297 0.2186; 0.4983 0.7623 0.4829; 0.4993 0.9254 0.7209; 0.8338 0.2452 0.9602; 0.6685 0.1595 0.2202; 0.6697 0.9991 0.4714; 0.8336 0.2446 0.4791; 0.6684 0.1623 0.7184; 0.8369 0.4157 0.7207; 0.6653 0.4971 0.9569; 0.8373 0.7528 0.9605; 0.8381 0.9200 0.2215; 0.6693 0.4953 0.4824; 0.8385 0.7531 0.4792; 0.6674 0.6696 0.7196; 0.8344 0.9184 0.7181", "Ga": "0.3307 0.0042 0.4701; 0.5053 0.4052 0.7252; 0.3303 0.6716 0.7222; 0.6692 0.9987 0.9684", "Y": "0.3251 0.6659 0.2149; 0.3366 0.4919 0.4763; 0.8426 0.4136 0.2199; 0.6663 0.6713 0.2207", "N": "0.9998 0.0026 0.2208; 0.1599 0.2460 0.2190; 0.9979 0.1635 0.4762; 0.1472 0.4040 0.4764; 0.9976 0.0010 0.7230; 0.1640 0.2453 0.7244; 0.9980 0.1649 0.9674; 0.1608 0.4109 0.9666; 0.0268 0.5168 0.2209; 0.1508 0.7690 0.2207; 0.0026 0.6691 0.4799; 0.1620 0.9236 0.4755; 0.0032 0.5037 0.7240; 0.1590 0.7600 0.7240; 0.0003 0.6699 0.9643; 0.1649 0.9228 0.9682; 0.3295 0.0058 0.2149; 0.5018 0.2366 0.2193; 0.3306 0.1728 0.4711; 0.5224 0.3982 0.4721; 0.3310 0.0037 0.7280; 0.5006 0.2370 0.7234; 0.3305 0.1692 0.9718; 0.5052 0.4068 0.9685; 0.3357 0.4712 0.2051; 0.4939 0.7748 0.2221; 0.3302 0.6861 0.4859; 0.5010 0.9250 0.4770; 0.3303 0.4909 0.7396; 0.5041 0.7597 0.7222; 0.3311 0.6685 0.9566; 0.4964 0.9225 0.9669; 0.6688 0.9976 0.2275; 0.8334 0.2293 0.2230; 0.6699 0.1621 0.4748; 0.8378 0.4167 0.4885; 0.6697 0.9989 0.7165; 0.8332 0.2471 0.7204; 0.6691 0.1662 0.9686; 0.8374 0.4155 0.9547; 0.6492 0.4878 0.2205; 0.8523 0.7608 0.2242; 0.6656 0.6675 0.4893; 0.8354 0.9175 0.4740; 0.6692 0.5003 0.7236; 0.8353 0.7532 0.7199; 0.6670 0.6687 0.9541; 0.8370 0.9159 0.9702"}}, "run_times": ["one route's r²SCAN+rVV10 relaxations and elastic bands in our DFT code, with starts and steps from PET-MAD (96 atoms): 546 s on 8 vCPUs (AMD EPYC 9755).", "a search for paths with PET-MAD, and its r²SCAN+rVV10 saddles in our DFT code, 2 runs (96 atoms): 2,680 to 7,682 s each on 16 vCPUs (AMD EPYC 9755).", "r²SCAN+rVV10 single points in our DFT code, with a search for lower electronic states and Bader charges (96 atoms): 621 s on 8 vCPUs (AMD EPYC 9755).", "the phases, bands and saddle relaxed again in r²SCAN, in our DFT code, with steps from PET-MAD (96 atoms): 318 s on 8 vCPUs (AMD EPYC 9755).", "r²SCAN single points in our DFT code, with a search for lower electronic states (96 atoms): 332 s on 8 vCPUs (AMD EPYC 9755).", "the phases, bands and saddle relaxed again in PBEsol, in our DFT code, with steps from PET-MAD (96 atoms): 828 s on 8 vCPUs (AMD EPYC 9755).", "PBEsol single points in our DFT code, with a search for lower electronic states (96 atoms): 78 s on 8 vCPUs (AMD EPYC 9755).", "the phases, bands and saddle relaxed again in LDA, in our DFT code, with steps from PET-MAD (96 atoms): 685 s on 8 vCPUs (AMD EPYC 9755).", "LDA single points in our DFT code, with a search for lower electronic states (96 atoms): 62 s on 8 vCPUs (AMD EPYC 9755).", "HSE06 single points in our DFT code, with a search for lower electronic states (96 atoms): 32 s on one H100.", "r²SCAN+rVV10 single points in our DFT code, with a search for lower electronic states and Berry phases (96 atoms): 408 s on 8 vCPUs (AMD EPYC 9755).", "r²SCAN single points in our DFT code, with a search for lower electronic states and Berry phases (96 atoms): 369 s on 8 vCPUs (AMD EPYC 9755).", "PBEsol single points in our DFT code, with a search for lower electronic states and Berry phases (96 atoms): 95 s on 8 vCPUs (AMD EPYC 9755).", "LDA single points in our DFT code, with a search for lower electronic states and Berry phases (96 atoms): 103 s on 8 vCPUs (AMD EPYC 9755)."]}